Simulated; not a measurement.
{"property": "the formation energy and dipole of a step, from a vicinal face", "crystal": "hcp Co", "terrace": "(10-10)", "step": "the step along [0001]", "vicinal_face": "(4-1-30)", "PBEsol_sizes_ang": {"terraces' width": 8.59, "step's period": 3.96, "step's height": 2.13}, "series": ["The step along [0001] on Co(10-10), by the terraces' width", "The step along [0001] between (10-10) terraces, on the (4-1-30) faces of hcp crystals, by the crystal"], "method": "Plane-wave PAW DFT in VASP 6.6.1, in r²SCAN+rVV10, PBEsol, RPBE and LDA, with the dataset Co (made for PBE), a cutoff of 400 eV and 0.3 eV of first-order Methfessel–Paxton smearing, from which the energies are extrapolated to none. In rVV10, b is 11.95. PBEsol relaxed the atoms, keeping their symmetry, until no force passed 0.009 eV/Å, with rough real-space projectors and 24 k-points in the whole zone. Each method's energy is a single point on that structure, stretched to the method's own bulk lattice, on 112 k-points in PBEsol and as dense a mesh in the others. Each slab's energy includes a small correction for the truncation of its Ewald sum. The runs began ferromagnetic, with collinear spins. There is no spin–orbit, zero-point or thermal term. No reconstruction was tried, though some real faces and edges have one.", "definitions": "A vicinal face is a regular staircase of terraces and steps, each one layer high. The step's energy is the face's energy less that of its terraces, for each period or length of step, so it includes the steps' interaction at this spacing. The terraces' part is read from a straight line through the energies of relaxed flat slabs of 4 to 12 layers, whose single points have 1092 k-points, at as many Co atoms for the area projected on the terrace. That fit, and the mean that gives the terrace's work function, weight the thicker slabs more. A layer is a close pair of atomic planes, and the terrace ends in a whole pair. The edge can end at different rows of atoms, and 2 such endings are given, from the lowest in PBEsol up. The dipole is the fall in the work function from the flat terrace's, times the face's area for each period of step and the vacuum's permittivity, and is positive with its positive end outward. Each slab was cut from the bulk crystal with a centre of inversion, so that its two faces are alike, and no atom is held. Lengths are in Å, and atoms are listed from the outermost in. Neighbours are those within 2.92 Å as cut. An atom's move and the mean change in its distances to them are from the slab as cut. Its d centre is the mean energy of its filled d states, relative to the Fermi level. Its moment is that within its PAW sphere.", "known_errors": "This method missed our check against 13 measured step energies, some of which are free energies at high temperature. r²SCAN+rVV10's median error was 17% (PBEsol 11%, LDA 14%, RPBE 41%), within our mark of 20%, but only 61% of clearly different pairs came in the right order, where we asked for 80%. Its eight values on Cu, Ag, Pt and Pb were all within 20%, and two on TiN(100) within 31%. On Nb(110) it was five times the measured value, whose surface probably held oxygen. Its dipoles were 28% under the measured one on Cu(111), and 76% under on Pt(111). In PBEsol tests, steps' energies on Cu(111), Cu(100), Ru(0001), Mo(110) and Ir(111) stayed within ±1.5% in slabs 16 to 24 Å thick. Al's were up to 17% higher at 18 Å than at 24 Å with a denser k-mesh and wider smearing, and their dipoles were up to 3.5 times as large, or of the other sign. From 24 to 36 Å, four of Al's then stayed within ±3%, though their dipoles still moved by 10 to 28%. One on Ir(110) varied by ±9% from 18 to 30 Å, one on Pb(100) by ±10% from 18 to 24 Å, and one on Pb(111) by ±13% from 18 to 36 Å. On wide terraces of Cu and Ag, a k-mesh 1.7 times as dense each way moved them by 1 to 3%. Relaxing in each method moved those on Cu, Ru, Mo and TiN(100) by at most 0.5%. None of 13 steps found a lower structure when shaken in a cell twice as long. For cobalt, r²SCAN+rVV10 may be unreliable. Unlike PBEsol, RPBE and the LDA, it puts the fcc crystal below the hcp one in our runs, and its energies of steps on fcc Co(100) are 53 to 71% above PBEsol's.", "endings": [{"ending": "the first, in which the atom with fewest neighbours is Co, with 7", "step_energy_meV_per_period": {"r²SCAN+rVV10": 494, "PBEsol": 640, "RPBE": 493, "LDA": 708}, "step_energy_meV_per_ang": {"r²SCAN+rVV10": 123.3, "PBEsol": 161.6, "RPBE": 121.2, "LDA": 180.8}, "agreement": "The methods agree on its sign, and their range is 37% of their mean.", "changes_in_PBEsol's_energy_per_period_in_numerical_checks": {"a slab about 13 Å thick in place of 18": "-1 meV (0%)", "a k-mesh about 1.25 times as coarse each way": "-2 meV (0%)", "the two flat slabs of the nearest thicknesses in place of the line through all": "+3 meV (1%)"}, "vicinal_face's_surface_energy_J_per_m2": {"r²SCAN+rVV10": 2.821, "PBEsol": 2.907, "RPBE": 2.16, "LDA": 3.192}, "vicinal_face's_work_function_eV": {"r²SCAN+rVV10": 4.65, "PBEsol": 4.63, "RPBE": 4.33, "LDA": 4.92}, "step_dipole_debye_per_period": {"r²SCAN+rVV10": 0.149, "PBEsol": 0.196, "RPBE": 0.171, "LDA": 0.185}, "change_in_PBEsol's_dipole_on_the_thinner_slab": "+0.003 debye (1%)", "in_PBEsol": {"missing_neighbours_per_period_beyond_the_terraces'": 3.0, "estimate_from_the_terrace's_energy_and_square_roots_of_neighbour_counts_meV_per_period": 916, "fall_in_the_step's_energy_by_relaxation_meV_per_period": 55, "slab": {"face": "(4-1-30)", "atoms": {"Co": 60}, "thickness_in_the_terrace's_layers": 8.6, "cell_ang": [[3.961, 0.0, 0.0], [0.0, 8.848, 0.0], [0.0, 0.0, 29.5]], "upper_face's_atoms_that_lack_neighbours": ["Co at 2.97 2.92 23.38; 7 neighbours; moved by +0.00 +0.03 -0.11; bonds -2.0%; d centre -2.12 eV; 1.84 μB", "Co at 0.99 4.21 23.02; 7 neighbours; moved by +0.00 -0.05 -0.08; bonds -2.2%; d centre -2.17 eV; 1.87 μB", "Co at 2.97 0.53 22.82; 8 neighbours; moved by +0.00 +0.02 -0.08; bonds -1.3%; d centre -2.06 eV; 1.77 μB", "Co at 0.99 1.86 22.51; 10 neighbours; moved by +0.00 -0.01 +0.00; bonds -0.7%; d centre -2.20 eV; 1.67 μB", "Co at 2.97 6.98 22.29; 8 neighbours; moved by +0.00 +0.00 -0.03; bonds -1.0%; d centre -2.09 eV; 1.81 μB", "Co at 0.99 8.33 21.95; 10 neighbours; moved by +0.00 -0.01 +0.03; bonds -0.3%; d centre -2.13 eV; 1.66 μB", "Co at 2.97 4.61 21.76; 11 neighbours; moved by +0.00 +0.02 +0.03; bonds -0.5%; d centre -2.24 eV; 1.60 μB", "Co at 0.99 5.98 21.38; 11 neighbours; moved by +0.00 +0.02 +0.05; bonds -0.2%; d centre -2.15 eV; 1.58 μB"]}}}, {"ending": "the second, in which the atom with fewest neighbours is Co, with 5", "step_energy_meV_per_period": {"r²SCAN+rVV10": 1024, "PBEsol": 1111, "RPBE": 906, "LDA": 1174}, "step_energy_meV_per_ang": {"r²SCAN+rVV10": 255.7, "PBEsol": 280.6, "RPBE": 222.8, "LDA": 299.5}, "agreement": "The methods agree on its sign, and their range is 25% of their mean.", "changes_in_PBEsol's_energy_per_period_in_numerical_checks": {"a slab about 13 Å thick in place of 18": "+1 meV (0%)", "a k-mesh about 1.25 times as coarse each way": "-2 meV (0%)", "the two flat slabs of the nearest thicknesses in place of the line through all": "+3 meV (0%)"}, "vicinal_face's_surface_energy_J_per_m2": {"r²SCAN+rVV10": 3.06, "PBEsol": 3.123, "RPBE": 2.339, "LDA": 3.409}, "vicinal_face's_work_function_eV": {"r²SCAN+rVV10": 4.44, "PBEsol": 4.47, "RPBE": 4.18, "LDA": 4.77}, "step_dipole_debye_per_period": {"r²SCAN+rVV10": 0.342, "PBEsol": 0.34, "RPBE": 0.319, "LDA": 0.325}, "change_in_PBEsol's_dipole_on_the_thinner_slab": "+0.011 debye (3%)", "in_PBEsol": {"missing_neighbours_per_period_beyond_the_terraces'": 5.0, "estimate_from_the_terrace's_energy_and_square_roots_of_neighbour_counts_meV_per_period": 1564, "fall_in_the_step's_energy_by_relaxation_meV_per_period": 131, "slab": {"face": "(4-1-30)", "atoms": {"Co": 60}, "thickness_in_the_terrace's_layers": 8.6, "cell_ang": [[3.961, 0.0, 0.0], [0.0, 8.848, 0.0], [0.0, 0.0, 30.1]], "upper_face's_atoms_that_lack_neighbours": ["Co at 2.97 4.10 23.87; 5 neighbours; moved by +0.00 +0.01 -0.21; bonds -4.0%; d centre -1.98 eV; 1.90 μB", "Co at 2.97 1.72 23.39; 8 neighbours; moved by +0.00 +0.02 -0.10; bonds -1.4%; d centre -2.08 eV; 1.78 μB", "Co at 0.99 3.07 23.09; 9 neighbours; moved by +0.00 +0.01 -0.02; bonds -0.9%; d centre -2.07 eV; 1.68 μB", "Co at 2.97 8.19 22.82; 8 neighbours; moved by +0.00 +0.02 -0.09; bonds -1.3%; d centre -2.07 eV; 1.78 μB", "Co at 0.99 0.69 22.52; 10 neighbours; moved by +0.00 +0.01 +0.01; bonds -0.4%; d centre -2.13 eV; 1.66 μB", "Co at 2.97 5.79 22.32; 9 neighbours; moved by +0.00 +0.01 +0.00; bonds -0.9%; d centre -2.07 eV; 1.68 μB", "Co at 0.99 7.16 21.95; 10 neighbours; moved by +0.00 +0.01 +0.03; bonds -0.2%; d centre -2.12 eV; 1.67 μB", "Co at 0.99 4.80 21.39; 11 neighbours; moved by +0.00 +0.04 +0.06; bonds +0.1%; d centre -2.18 eV; 1.65 μB"]}}}], "terrace's_surface_energy_J_per_m2": {"r²SCAN+rVV10": 2.677, "PBEsol": 2.694, "RPBE": 2.004, "LDA": 2.948}, "terrace's_work_function_eV": {"r²SCAN+rVV10": 4.81, "PBEsol": 4.84, "RPBE": 4.51, "LDA": 5.13}, "bulk_lattices_ang": {"r²SCAN+rVV10": {"a": 2.465, "c": 4.004}, "PBEsol": {"a": 2.454, "c": 3.961}, "RPBE": {"a": 2.514, "c": 4.067}, "LDA": {"a": 2.43, "c": 3.918}}, "bulk_moments_muB": {"r²SCAN+rVV10": 1.8, "PBEsol": 1.59, "RPBE": 1.66, "LDA": 1.51}, "doubts": ["Some of these results are doubtful; see the notes after them."], "notes_on_the_results": {"doubts": ["Of the second ending: The single points leave forces of up to 0.44 eV/Å in r²SCAN+rVV10, so relaxing further in that method would change the energy more than usual."]}, "run_times": ["r²SCAN+rVV10 fit of a bulk lattice, in VASP (2 atoms): 2,502 s on 16 vCPUs (AMD EPYC).", "PBEsol fit of a bulk lattice, in VASP (2 atoms): 775 s on 16 vCPUs (AMD EPYC).", "RPBE fit of a bulk lattice, in VASP (2 atoms): 839 s on 16 vCPUs (AMD EPYC).", "LDA fit of a bulk lattice, in VASP (2 atoms): 757 s on 16 vCPUs (AMD EPYC).", "PBEsol relaxation of a slab, in VASP, 4 runs (42 to 60 atoms): 1,425 to 5,771 s each on 32 vCPUs (AMD EPYC).", "r²SCAN+rVV10 single point of a slab, in VASP, 3 runs (24 to 60 atoms): 19,366 to 30,586 s each on 32 vCPUs (AMD EPYC).", "PBEsol relaxation of a slab, in VASP, 9 runs (8 to 24 atoms): 483 to 14,269 s each on 16 vCPUs (AMD EPYC, Intel Xeon).", "r²SCAN+rVV10 single point of a slab, in VASP, 8 runs (8 to 22 atoms): 2,505 to 25,838 s each on 16 vCPUs (AMD EPYC, Intel Xeon).", "PBEsol relaxation of a slab, in VASP, which ended unfinished (22 atoms): 7,482 s on 16 vCPUs (AMD EPYC).", "single point of a slab in VASP, with no result as it passed its time limit: 36,004 s on 16 vCPUs (AMD EPYC).", "PBEsol single point of a slab, in VASP, 6 runs (42 to 60 atoms): 2,861 to 10,822 s each on 32 vCPUs (AMD EPYC, Intel Xeon).", "PBEsol single point of a slab, in VASP, 9 runs (8 to 24 atoms): 852 to 23,743 s each on 16 vCPUs (AMD EPYC, Intel Xeon).", "RPBE single point of a slab, in VASP, 2 runs (60 atoms): 7,157 to 8,241 s each on 32 vCPUs (AMD EPYC).", "RPBE single point of a slab, in VASP, 9 runs (8 to 24 atoms): 1,079 to 11,704 s each on 16 vCPUs (AMD EPYC, Intel Xeon).", "LDA single point of a slab, in VASP, 2 runs (60 atoms): 5,976 to 10,684 s each on 32 vCPUs (AMD EPYC, Intel Xeon).", "LDA single point of a slab, in VASP, 15 runs (8 to 24 atoms): 778 to 13,845 s each on 16 vCPUs (AMD EPYC, Intel Xeon)."]}